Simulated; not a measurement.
{"formula": "Bi2(SO4)(TeO3)2", "space_group": "C2/c", "property": "point defect", "of": {"defect": "N on O's site", "site": ["O", "8f", 0.2013, 0.3879, 0.0056]}, "method": {"name": "DD-RSH-CAM supercell at one k-point, with the atoms held where r²SCAN left them after a search in PBEsol, and corrected for its size", "program": "VASP 6.6.1, with our DFT code for the band gap and the permittivities, and pydefect 0.10.1 for the correction", "known_error": "Four deep acceptors' levels were 0.4 to 1.2 eV deeper than measured."}, "notes": ["VASP then ran DD-RSH-CAM on seven of the defect's structures and on the perfect cell, with the atoms held. Those are the states that were stable in r²SCAN or might become so, and the hybrid hasn't tested any other charge. The valence-band top is the perfect cell's highest level, moved by r²SCAN's step from its k-point to the true top, and the gap of 6.1 eV is DD-RSH-CAM's by our DFT code. These values leave out spin–orbit coupling, which narrows the ground state's gap by 0.38 eV. DD-RSH-CAM's share of exact exchange falls from 100% at short range to 24% at long range, which is the inverse of the crystal's electronic permittivity, and is half way between at 0.4 Å.", "In our tests on nine oxides of Zn, Cd or main-group metals, DD-RSH-CAM's gap was always wider than the measured one, by 0.7 eV on average. So this gap may be too wide, and levels may lie nearer one edge or both than is given.", "The remaining notes are on the crystal's structure and ground state.", "With spin–orbit coupling a gap in r²SCAN is usually too narrow, so it needn't be nearer the real one than the gap without."], "caution": "Some of these results are doubtful; see the notes after them.", "values": {"host_band_gap_eV": 6.11, "stable_charges": null, "transition_levels": [{"charges": "+3/+2", "above_valence_band_eV": 2.48, "below_conduction_band_eV": 3.63}, {"charges": "+2/-1", "above_valence_band_eV": 2.49, "below_conduction_band_eV": 3.62}, {"charges": "-1/-3", "above_valence_band_eV": null, "below_conduction_band_eV": null}]}, "structure": {"cell": {"a": 15.829, "b": 7.563, "c": 8.117, "beta": 112.79}, "sites": [["Bi", "8f", 0.1814, 0.1479, 0.1436], ["Te", "8f", 0.1139, 0.4263, 0.4647], ["S", "4e", 0, 0.8979, 0.25], ["O", "8f", 0.0128, 0.214, 0.9083], ["O", "8f", 0.0833, 0.0093, 0.2988], ["O", "8f", 0.1244, 0.3703, 0.2461], ["O", "8f", 0.1957, 0.2665, 0.6218], ["O", "8f", 0.2013, 0.3879, 0.0056]], "relaxed_in": "r²SCAN", "starting_structure": "a calculated one from the Materials Cloud three-dimensional crystals database, as copied in the data set Massive Atomic Diversity"}, "ground_state": {"method": "r²SCAN", "program": "our DFT code", "energy_above_hull_meV_per_atom": 0, "magnetic_order": "none"}, "notes_on_the_results": {"notes": ["Charges from +3 to −3 were calculated, in a supercell of 90 atoms whose images lie 9.6 Å apart. There, at one mean-value k-point, away from Γ, VASP relaxed 26 defect structures with PBEsol, and then, with r²SCAN, the best at each charge that the defect held. A relaxation stops, often at its first step in the second functional, once it is predicted to gain under 4 meV more in the first or 8 meV in the second, and that gain is counted. One that runs out of steps may have up to 50 meV left. The size correction (after Kumagai and Oba) uses a static permittivity of 14 to 21 by axis. Of three sites it is on the one that is lowest at a charge of −1, by 0.28 and 0.37 eV in PBEsol. Its other charges were started only there, and on another site its levels may differ. Of the five sites that O has, only three were calculated.", "The study in r²SCAN has these doubts. At a charge of −3, but for the move of the conduction-band bottom to HSE06's, electrons are bound hardly more deeply than in the perfect crystal, if at all, and may lie on the host. So that charge isn't counted. Whether a charge more negative than −1 is stable isn't known, since that turns on an energy that this method can't give. The hybrid ran only on its structures, so a level beside a charge of −3 isn't settled here either.", "As the Fermi level rises through the gap, the defect's charge seems to go from +3 to +2, then −1, then −3. (+3/+2) lies 2.48 eV above the valence-band top and 3.63 eV below the conduction-band bottom. (+2/−1) lies 2.49 eV above the valence-band top and 3.62 eV below the conduction-band bottom. It takes more than one electron at once (negative U), and there the charge +1 lies 0.33 eV higher and 0 lies 0.12 eV higher. (−1/−3) isn't settled, and came out 4.80 eV above the valence-band top and 1.31 eV below the conduction-band bottom. It takes more than one electron at once (negative U), and there the charge −2 lies 0.46 eV higher.", "Counting from the valence-band top, the study from r²SCAN's energies, in HSE06's gap of 4.9 eV, has (+3/−1) at 1.71 eV; (−1/−3) at 3.92 eV. That puts (+3/−1) 3.23 eV and (−1/−3) 1.02 eV below HSE06's conduction-band bottom. Not all of that study's levels are settled.", "At a charge of −1, it has 1 Te at 1.94 Å and 2 Bi at 2.21 to 2.33 Å, where O had 1 Te at 1.91 Å and 1 Bi at 2.22 Å, and lies 0.3 Å off the site. At a charge of −3, it has 1 Te at 2.02 Å and 2 Bi at 2.25 to 2.33 Å, where O had 1 Te at 1.91 Å and 1 Bi at 2.22 Å, and lies 0.5 Å off the site, and 2 O atoms have moved 0.7 to 0.9 Å off their sites. At a charge of +2, with one unpaired electron and 89% of the atoms' spin on one N and one O, it has 1 O at 1.29 Å and 1 Bi at 2.39 Å, where O had 1 Te at 1.91 Å and 1 Bi at 2.22 Å (of which 1 Te is now 2.14 Å away), and lies 1.4 Å off the site, and one O atom has moved 0.9 Å off its site. At a charge of +3, it has 1 O at 1.20 Å, where O had 1 Te at 1.91 Å and 1 Bi at 2.22 Å (of which 1 Bi is now 2.67 Å away and 1 Te is now 2.29 Å away), and lies 1.4 Å off the site, and one Bi atom has moved 0.9 Å away from the defect's site.", "At a charge of +3, DD-RSH-CAM leaves a force of 2.0 eV/Å, net of any in the perfect cell, on an atom, so that state might gain up to some tenths of an eV by relaxing.", "At a charge of −3 at least one starting structure didn't settle, or rearranged the whole cell, and is left out.", "No charge more positive than +3 was calculated, though it may reach one, so a level may be missing. Only the nearest neighbours are listed, so longer bonds may be left out.", "The remaining notes are on the crystal's structure and ground state.", "Without spin–orbit coupling, a wide gap in r²SCAN of an oxide of Bi is typically within about 10% of the measured edge of absorption."]}, "run_times": {"this_property": ["Our DFT code, r²SCAN DFPT permittivity and Born charges with their ground state (30 atoms, 3×3×3 k-mesh, further k-points of its own for the field's response): 28 s on 16 vCPUs (AMD EPYC).", "Our DFT code, RPA@r²SCAN dielectric matrix at one q-point with its ground state (30 atoms, 1 k-point, 1,869 empty bands, 150 eV screening cutoff): 63 s on 16 vCPUs (AMD EPYC).", "Our DFT code, DD-RSH-CAM single point (30 atoms, 16 k-points): 2.2 min on 16 vCPUs (AMD EPYC).", "Our DFT code, DD-RSH-CAM's screened stand-in single point with band energies (30 atoms, 16 k-points, bands at 2 k-points): 3.7 min on 16 vCPUs (AMD EPYC).", "Our DFT code, r²SCAN single point (30 atoms, 3×3×3 k-mesh): 16 s on 4 vCPUs (AMD EPYC).", "Our DFT code, HSE06 single point with band energies (30 atoms, 16 k-points, bands at 2 k-points): 2.5 min on 16 vCPUs (AMD EPYC).", "Our DFT code, r²SCAN single point with band energies (30 atoms, 48 k-points, bands at 4 k-points): 12 s on 16 vCPUs (AMD EPYC).", "Our DFT code, r²SCAN DFPT Γ-point phonons, permittivity and Born charges with their ground state (30 atoms, 3×3×3 k-mesh, further k-points of its own for the field's response): 1.8 min on 16 vCPUs (AMD EPYC).", "Our DFT code, r²SCAN DFPT Γ-point phonons with their ground state (30 atoms, 100 k-points): 4.0 min on 16 vCPUs (AMD EPYC).", "pydefect, finite-size charge corrections, 35 runs: 2 to 3 s each on 4 vCPUs, summing to 78 s.", "Its runs, timed or not, include those on the perfect crystal, and the semilocal search for the defect's structures."]}}